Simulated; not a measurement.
{"formula": "Ba4SrSn5O15", "space_group": "R-3m", "property": "electric field gradients and quadrupole couplings", "method": {"name": "r²SCAN", "program": "dft", "known_error": "In our tests on 74 crystals, 83 quadrupole couplings of various elements lay typically 10% from the measured ones, and within 25% four times in five, though small ones can be far off."}, "notes": ["The gradients are for atoms at rest. Vzz is the tensor's principal value of largest size. A coupling is the size of eQVzz/h, for the isotope's tabulated quadrupole moment Q (Stone, IAEA, INDC(NDS)-0833, 2021). A site's number counts its element's sites in the structure's order.", "Spin–orbit coupling is left out, which can move the gradients at and beside Sn. In our tests it moved some heavy elements' by next to nothing, and Bi's in Bi₂Se₃ by over half.", "The remaining notes are on the crystal's structure and ground state.", "The gap of an oxide of Zn, Cd, In or tetravalent Sn in r²SCAN is often half the real one."], "values": {"sites": {"Ba1": {"Vzz_1e21_V_per_m2": 1.12, "asymmetry": 0.0, "isotope": "137Ba", "quadrupole_coupling_size_MHz": 6.38, "highest_NQR_line_MHz": 3.19}, "Ba2": {"Vzz_1e21_V_per_m2": -0.031, "asymmetry": 0.0, "isotope": "137Ba", "quadrupole_coupling_size_MHz": 0.177, "highest_NQR_line_MHz": 0.088}, "Sr": {"Vzz_1e21_V_per_m2": -1.12, "asymmetry": 0.0, "isotope": "87Sr", "quadrupole_coupling_size_MHz": 8.25, "highest_NQR_line_MHz": 1.38}, "Sn1": {"Vzz_1e21_V_per_m2": -0.167, "asymmetry": 0.0}, "Sn2": {"Vzz_1e21_V_per_m2": -0.39, "asymmetry": 0.0}, "Sn3": {"Vzz_1e21_V_per_m2": 0.57, "asymmetry": 0.0}, "O1": {"Vzz_1e21_V_per_m2": 9.89, "asymmetry": 0.12, "Vzz_axis": "towards a neighbouring Sn", "isotope": "17O", "quadrupole_coupling_size_MHz": 6.12, "highest_NQR_line_MHz": 1.83}, "O2": {"Vzz_1e21_V_per_m2": 10.1, "asymmetry": 0.08, "Vzz_axis": "towards a neighbouring Sn", "isotope": "17O", "quadrupole_coupling_size_MHz": 6.27, "highest_NQR_line_MHz": 1.88}, "O3": {"Vzz_1e21_V_per_m2": 10.4, "asymmetry": 0.01, "Vzz_axis": "towards a neighbouring Sn", "isotope": "17O", "quadrupole_coupling_size_MHz": 6.44, "highest_NQR_line_MHz": 1.93}}}, "structure": {"cell": {"a": 5.824, "c": 35.637}, "sites": [["Ba", "6c", 0, 0, 0.2], ["Ba", "6c", 0, 0, 0.3994], ["Sr", "3a", 0, 0, 0], ["Sn", "3b", 0, 0, 0.5], ["Sn", "6c", 0, 0, 0.0995], ["Sn", "6c", 0, 0, 0.3003], ["O", "9e", 0.5, 0, 0], ["O", "18h", 0.1648, 0.8352, 0.9344], ["O", "18h", 0.1665, 0.8335, 0.1332]], "relaxed_in": "r²SCAN", "starting_structure": "a calculated one from the Materials Project"}, "ground_state": {"method": "r²SCAN", "program": "dft", "energy_above_hull_meV_per_atom": 8, "magnetic_order": "none"}, "notes_on_the_results": {"notes": ["By Löwdin's projections, O1's p orbital along the axis of Vzz holds 1.53 electrons, and the two across it 1.78 each on average; O2's p orbital along the axis of Vzz holds 1.52 electrons, and the two across it 1.78 each on average; O3's p orbital along the axis of Vzz holds 1.52 electrons, and the two across it 1.78 each on average. These counts move charge from anions to cations, so they compare only between sites with like neighbours, and to about 0.03 electron. In our tests such counts followed large changes of a gradient, but not always those of about 10%."]}, "run_times": {"this_property": ["r²SCAN single point with electric field gradients (25 atoms, 196 k-points): 9 s on 16 vCPUs (AMD EPYC).", "r²SCAN single point (25 atoms, 196 k-points): 13 s on 16 vCPUs (AMD EPYC).", "Together these used 5.9 vCPU-minutes."]}}